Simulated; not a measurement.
{"formula": "YAuOSe", "space_group": "P2_1", "property": "electric field gradients and quadrupole couplings", "method": {"name": "r²SCAN", "program": "dft", "known_error": "These runs use's own PAW data, which differ from the ground state's."}, "notes": ["The gradients are for atoms at rest. Vzz is the tensor's principal value of largest size. A coupling is the size of eQVzz/h, for the isotope's tabulated quadrupole moment Q (Stone, IAEA, INDC(NDS)-0833, 2021). A site's number counts its element's sites in the structure's order.", "Spin–orbit coupling is left out, which can move the gradients at and beside Au. In our tests it moved some heavy elements' by next to nothing, and Bi's in Bi₂Se₃ by over half.", "The remaining notes are on the crystal's structure and ground state.", "In our tests on compounds of Rh, Ir, Pd, Pt or Au with oxygen or a halogen, the gap in r²SCAN was typically 30 to 50% narrower than HSE06's, which may itself be too wide.", "With spin–orbit coupling a gap in r²SCAN is usually too narrow, so it needn't be nearer the real one than the gap without."], "values": {"sites": {"Y1": {"Vzz_1e21_V_per_m2": -6.54, "asymmetry": 0.75}, "Y2": {"Vzz_1e21_V_per_m2": -6.62, "asymmetry": 0.68}, "Au1": {"Vzz_1e21_V_per_m2": -55.1, "asymmetry": 0.01, "Vzz_axis": "towards a neighbouring Se", "isotope": "197Au", "quadrupole_coupling_size_MHz": 728, "highest_NQR_line_MHz": 364}, "Au2": {"Vzz_1e21_V_per_m2": -41.8, "asymmetry": 0.02, "Vzz_axis": "towards a neighbouring Se", "isotope": "197Au", "quadrupole_coupling_size_MHz": 553, "highest_NQR_line_MHz": 277}, "O1": {"Vzz_1e21_V_per_m2": 0.32, "asymmetry": 0.57, "isotope": "17O", "quadrupole_coupling_size_MHz": 0.197, "highest_NQR_line_MHz": 0.056}, "O2": {"Vzz_1e21_V_per_m2": 0.75, "asymmetry": 0.05, "isotope": "17O", "quadrupole_coupling_size_MHz": 0.463, "highest_NQR_line_MHz": 0.139}, "Se1": {"Vzz_1e21_V_per_m2": -21.8, "asymmetry": 0.45}, "Se2": {"Vzz_1e21_V_per_m2": -22.9, "asymmetry": 0.58}}}, "structure": {"cell": {"a": 5.708, "b": 5.704, "c": 11.06, "beta": 95.07}, "sites": [["Y", "2a", 0.0143, -0.0029, 0.0936], ["Y", "2a", 0.4845, 0, 0.9063], ["Au", "2a", 0.007, 0.0523, 0.7247], ["Au", "2a", 0.3221, 0.308, 0.5083], ["O", "2a", 0.2498, 0.2464, 0.004], ["O", "2a", 0.2503, 0.747, 0.9993], ["Se", "2a", 0.2959, 0.2563, 0.2912], ["Se", "2a", 0.3122, 0.351, 0.7252]], "relaxed_in": "r²SCAN", "starting_structure": "a calculated one from the Open Quantum Materials Database"}, "ground_state": {"method": "r²SCAN", "program": "dft", "energy_above_hull_meV_per_atom": 86, "magnetic_order": "none"}, "notes_on_the_results": {"notes": ["By Löwdin's projections in the DFT code, Au1's d orbitals hold 9.66 electrons, and dxy + dx²−y² − (dxz + dyz)/2 − dz² is +0.21, with z along the axis of Vzz; Au2's d orbitals hold 9.74 electrons, and dxy + dx²−y² − (dxz + dyz)/2 − dz² is +0.21, with z along the axis of Vzz. These counts move charge from anions to cations, so they compare only between sites with like neighbours, and to about 0.03 electron. A positive imbalance makes Vzz more positive, but uneven p orbitals, which aren't counted, often outweigh it.", "The gradient at Au1 and Au2 is less sure than the known error says. Those of linear gold(I) were 11 to 38% too small, and those of square-planar gold(III) up to 1.9 mm/s off, most of all where the measured one is near zero."]}, "run_times": {"this_property": ["r²SCAN single point with electric field gradients (16 atoms, 120 k-points): 33 s on 4 vCPUs (Intel Xeon).", "r²SCAN single point (16 atoms, 120 k-points): 30 s on 16 vCPUs (Intel Xeon).", "Together these used 10 vCPU-minutes."]}}